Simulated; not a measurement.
{"what": "Modifying a surface, as before an etch: added HBr, on a rearranged form of bare monoclinic ZrO₂(001)", "coverage": "6 HBr molecules in the cell, which is 5.6 per nm², or 3/2 for each (1×1) cell of the unreconstructed face", "series": "The coverage changes, through 1, 3, 6, 9 and 12 in the cell.", "method": "Plane-wave PAW DFT in our DFT code, with a smooth cutoff centred on 570 eV, a Γ-centred 2×2 mesh, a dipole correction, and Gaussian smearing of 0.02 eV, extrapolated to zero. Slabs and gases were relaxed in r²SCAN+rVV10. RPBE, rev-vdW-DF2 and HSE06 are single points on the r²SCAN+rVV10 structures and lattice, and of those only rev-vdW-DF2 has dispersion. The cell keeps the untreated lattice, so a modified layer can be strained. Energies have no zero-point, thermal or spin–orbit terms, and none is a barrier. Each slab's energy had a search for lower electronic states, spin-polarised ones included (a lighter one in HSE06). Each gas is the lowest of a few shapes, in each functional's own lowest spin, which needn't be the measured ground state.", "starting_surface": "Zr₃₂O₆₄, over 107.3 Å². The slab was cut from the bulk crystal, with 4 trilayers, of which the lowest is held. Its back is bare and relaxed. All that, and any count in its name, describes the surface as it was first made. A further search with nothing added, on learned potentials and then in DFT, found a rearranged form, which is the start here. Its energy against the first, in eV a cell, is -0.31 in r²SCAN+rVV10, -0.10 in RPBE and -0.19 in rev-vdW-DF2. Back bonds broken: 2 Zr–O. New ones: 2 Zr–O. A real surface needn't have this form.", "search": "Basin hopping with short anneals, on the learned potentials PET-MAD-XS and PET-MAD-S (1.6), which have no spin, tried 12,156 structures, with the added atoms on the surface, in its bonds and beneath it. From the lowest, 400 more were tried on another learned potential. The lowest from a search that began on the surface as it was first made was a start and a candidate too. The lowest structures on like materials, at a lower coverage (repeated at other sites), at a neighbouring coverage (after a further search) and with other added elements were also tried here, first on a learned potential. The structure shown was missed by this coverage's own search, and made from the lowest on a material with other elements of the same groups. The surface's own atoms could move, but none was added or lost. A structure didn't count if a molecule had come off (but for a hydride that hydrogen bonds hold), if two like added atoms had bonded, if one lay among the held atoms, or if it stood over 6 Å above the starting top. DFT calculated 23 of them and relaxed 20, with PET-MAD-S choosing the optimiser's steps. The lowest in this cell needn't be the real surface's form, nor one that it can reach.", "known_errors": "This surface's values haven't been checked against measurements. On elemental metals, r²SCAN+rVV10 overbound 14 measured adatoms by a mean 12% of their bonds (0.41 eV), and RPBE erred by 5%. Against nine measured enthalpies of reactions among main-group gases, the bare electronic energies were off by a mean 2% (0.16 eV) in r²SCAN+rVV10, 8% in RPBE, 5% in rev-vdW-DF2 and 2% in HSE06. Against four of tungsten's fluorides, which also lack spin–orbit coupling, r²SCAN+rVV10 overbound by a mean 7% (0.9 eV). Removal energies haven't been checked against measurements, and aren't etch rates. They can jump by several eV between coverages, with how well the hole heals. Of about 1,600 whose remaining atoms another calculation also reached, a fifth were over 10% lower with the rest in its lowest known form. RPBE's removal energies can be far below the others'. In one test each on Si, TiN and HfO₂, relaxing the slabs in RPBE at its own volume raised them by 1, 5 and 19% (up to 0.65 eV), which closed under a fifth of that difference. A second search, twice as hard and from another seed, ended over 0.05 eV a cell above or below the first in 3 of 78 plain overlayers, and in 33 of 76 rebuilt layers. Those 33 differed by a median 3% of the mean reaction energy (0.04 eV), and four by over 10%. On the same structures and one k-point, VASP differed from our DFT code by a mean 0.7% in both 173 reaction energies (0.01 eV) and 100 removal energies (0.03 eV). Lower structures can still have been missed. A rebuilt layer's shift of levels depends on the structure that its search ended in, which all the methods share. In 76 such layers a second search moved it by a mean 22% (0.24 eV) in r²SCAN+rVV10, and by up to 2 eV, with a change of sign. It moved 78 plain overlayers' shifts by a mean 4%, and seven of those by 0.05 to 0.5 eV.", "lowest_structure_in_r²SCAN+rVV10": "Back bonds broken in the cell: 5. Added atoms that lie beneath a neighbour, other than H on N, O or a halogen: 0. Atoms other than H, N, O, S and halogens that lie over 1.2 Å from the starting places that they best match: 1 Zr (up to 5.9 Å; 1 lifted by over 1.5 Å, and at most 2.1). Still whole: 0 of the 6 HBr. New bonds among the surface's own atoms: 4 Zr–O. Formed, and still on the surface: 1 H₂O (1 bonded to an atom of the surface).", "reaction_energies_eV (negative is downhill)": [{"reaction": "HBr(g) → HBr(surface, split or whole)", "mean_from_the_starting_surface": {"r²SCAN+rVV10": -1.74, "RPBE": -0.87, "rev-vdW-DF2": -1.5, "HSE06": -1.41}, "methods_on_its_sign": "they agree", "mean_from_3_to_6_in_the_cell": {"r²SCAN+rVV10": -1.3, "RPBE": -0.59, "rev-vdW-DF2": -1.1, "HSE06": -1.06}}], "taking_off_an_atom": {"about": "The energy to take one atom of the surface into the gas, alone or with ligands from within 5 Å. PET-MAD-S ranked up to 12 unlike atoms that have enough within that reach, mostly with only their own and the nearest others, and DFT relaxed what the easiest of those left behind. That had no further search, so each value is an upper bound on its reaction's energy in this cell. A lone atom was taken from a modified site. Bonds and moves are net changes, since a like atom can drop into the hole. Only these products were tried.", "from_this_surface": [{"leaves_as": "ZrBr₄(g)", "its_unpaired_electrons_in_r²SCAN+rVV10": 0, "energy_eV": {"r²SCAN+rVV10": 3.93, "RPBE": 0.94, "rev-vdW-DF2": 3.28, "HSE06": 2.65}, "methods_on_the_sign": "they agree", "bonds_cut": {"Zr–O": 3, "Zr–Br": 3}, "its_ligands": "It had 3 of its 4 ligands, and took 1 from other atoms.", "atoms_tried": 2, "largest_move_of_the_rest_Å": 0.59}, {"leaves_as": "H₂O(g)", "its_unpaired_electrons_in_r²SCAN+rVV10": 0, "energy_eV": {"r²SCAN+rVV10": 1.15, "RPBE": 0.4, "rev-vdW-DF2": 0.98, "HSE06": 0.81}, "methods_on_the_sign": "they agree", "bonds_cut": {"Zr–O": 1}, "its_ligands": "It had 2 of its 2 ligands already.", "atoms_tried": 12, "largest_move_of_the_rest_Å": 0.18}]}, "the_modified_layer": {"about": "All in r²SCAN+rVV10, as means over each group. For the surface's own atoms, two numbers are the values before and after the modification. Bonds are judged by distance. A back bond joins two of the starting surface's atoms, other than H and terminal groups, and counts as broken once it's 25% longer or another atom has gone into it. ICOHP (more negative for a stronger covalent bond, and not a bond energy) and the bond order ICOBI come from our DFT code's own, still provisional projection, and compare only between bonds of the same elements. Bader's charges are left out where their basins are in doubt. Löwdin's depend on the projection, and show only trends.", "added_atoms": [{"atoms": "4 Br, bonded to 2 Zr", "height_over_those_Å": 1.91, "Bader_charge_e": -0.66, "Löwdin_charge_e": -0.35, "Br–Zr": {"length_Å": 2.87, "range_Å": [2.71, 3.03], "ICOHP_eV": -2.32, "ICOBI": 0.42}}, {"atoms": "2 Br, bonded to 1 Zr", "height_over_those_Å": 1.4, "Bader_charge_e": -0.65, "Löwdin_charge_e": -0.36, "Br–Zr": {"length_Å": 2.61, "range_Å": [2.57, 2.65], "ICOHP_eV": -4.03, "ICOBI": 0.77}}, {"atoms": "6 H, bonded to 1 O", "height_over_those_Å": 0.68, "Bader_charge_e": 0.62, "Löwdin_charge_e": 0.4, "H–O": {"length_Å": 0.97, "ICOHP_eV": -9.1, "ICOBI": 0.75}}], "lowest_and_highest_added_atom_over_the_starting_top_Å": [-1.1, 3.11], "mean_distance_to_the_nearest_like_added_atom_Å": {"H": 2.67, "Br": 3.69}, "the_surface's_atoms": [{"atoms": "4 O, bonded to 1 H of the added atoms", "rise_Å": -0.06, "Bader_charge_e": [-1.26, -1.31], "change_of_Löwdin_charge_e": -0.03, "back_bonds_an_atom": {"before": 2.2, "kept": 2.0, "broken": 0.2}, "kept_back_bonds": {"to": "Zr", "length_Å": [2.007, 2.137], "ICOHP_eV": [-6.1, -4.18], "ICOBI": [0.863, 0.529]}}, {"atoms": "1 O, bonded to 2 H of the added atoms", "rise_Å": 1.11, "Bader_charge_e": [-1.23, -1.24], "change_of_Löwdin_charge_e": 0.0, "back_bonds_an_atom": {"before": 2.0, "kept": 0.0, "broken": 2.0, "new": {"Zr": 1.0}}}, {"atoms": "5 Zr, bonded to 1 Br of the added atoms", "rise_Å": 0.02, "Bader_charge_e": [2.61, 2.65], "change_of_Löwdin_charge_e": -0.01, "back_bonds_an_atom": {"before": 5.4, "kept": 5.4, "new": {"O": 0.4}}, "kept_back_bonds": {"to": "O", "length_Å": [2.096, 2.137], "ICOHP_eV": [-4.92, -4.38], "ICOBI": [0.672, 0.575]}}, {"atoms": "1 Zr, bonded to 2 Br of the added atoms", "rise_Å": -0.16, "Bader_charge_e": [2.61, 2.62], "change_of_Löwdin_charge_e": -0.02, "back_bonds_an_atom": {"before": 6.0, "kept": 5.0, "broken": 1.0}, "kept_back_bonds": {"to": "O", "length_Å": [2.175, 2.129], "ICOHP_eV": [-4.24, -4.29], "ICOBI": [0.564, 0.569]}}, {"atoms": "1 lifted Zr, bonded to 3 Br of the added atoms", "rise_Å": 2.13, "Bader_charge_e": [2.61, 2.49], "change_of_Löwdin_charge_e": -0.28, "back_bonds_an_atom": {"before": 5.0, "kept": 1.0, "broken": 4.0, "new": {"O": 2.0}}, "kept_back_bonds": {"to": "O", "length_Å": [2.018, 2.171], "ICOHP_eV": [-5.93, -3.72], "ICOBI": [0.846, 0.512]}}], "broken_back_bonds_in_the_cell": 5}, "levels_eV": {"about": "The edges are the highest filled and lowest empty levels on the mesh, from the vacuum over the top face. The whole slab's are often states of its untreated back, so the upper half's take only levels with a third or more of their weight above about the starting slab's middle, and can jump by 1 eV or more as a level crosses that share. They are a thin slab's, which may be surface states, and aren't the bulk's ionisation energy or electron affinity.", "edges": {"r²SCAN+rVV10": {"before": {"whole_slab": [-7.68, -3.7], "upper_half": [-8.02, -3.51]}, "after": {"whole_slab": [-7.5, -3.89], "upper_half": [-7.5, -3.78]}}, "HSE06": {"before": {"whole_slab": [-8.43, -3.37], "upper_half": [-8.76, -3.16]}, "after": {"whole_slab": [-8.01, -3.52], "upper_half": [-8.01, -3.42]}}}, "rise_of_the_vacuum_level_over_the_held_atoms'_potential": {"r²SCAN+rVV10": 0.19, "RPBE": 0.25, "rev-vdW-DF2": 0.11, "HSE06": 0.15}}, "other_structures": {"others_that_r²SCAN+rVV10_relaxed_to_within_0.01_to_0.2_eV_a_cell": 3, "some_with_other_sites_or_bonds (which needn't be the next lowest)": [{"r²SCAN+rVV10_energy_above_this_one_eV_a_cell": 0.08, "added_atoms": "6 H bonded to 1 O; 3 Br bonded to 1 Zr; 3 Br bonded to 2 Zr. Broken bonds of the surface's own: 2. New ones: 3."}, {"r²SCAN+rVV10_energy_above_this_one_eV_a_cell": 0.11, "added_atoms": "6 H bonded to 1 O; 4 Br bonded to 2 Zr; 2 Br bonded to 1 Zr. Broken bonds of the surface's own: 2. New ones: 2."}, {"r²SCAN+rVV10_energy_above_this_one_eV_a_cell": 0.76, "added_atoms": "6 H bonded to 1 O; 3 Br bonded to 1 Zr; 3 Br bonded to 2 Zr. Broken bonds of the surface's own: 0."}]}, "structure": {"about": "Relaxed in r²SCAN+rVV10, in Cartesian Å, and without its 56 deepest atoms.", "cell": [[10.255, 0.0, 0.0], [0.0, 10.464, 0.0], [0.0, 0.0, 29.0]], "added": ["Br 2.00 2.67 15.19", "Br 5.49 1.37 14.17", "Br 4.32 5.59 14.07", "H 10.23 1.65 13.75", "H 0.75 0.37 13.32", "Br 2.93 9.29 13.18", "Br 8.28 8.74 12.99", "H 7.42 1.62 12.97", "H 2.40 6.65 12.93", "H 5.94 9.53 12.60", "Br 7.69 5.42 12.20", "H 9.78 6.30 10.97"], "others": ["Zr 3.67 3.09 13.28", "O 10.18 0.86 13.19", "O 7.78 1.72 12.07", "O 2.32 4.04 12.06", "O 3.03 1.62 11.99", "O 2.35 6.63 11.96", "O 5.04 3.80 11.76", "O 5.73 9.44 11.65", "O 0.57 9.74 11.25", "Zr 9.13 0.28 11.16", "Zr 3.81 5.38 11.09", "Zr 4.12 0.19 11.06", "Zr 1.62 8.19 10.78", "Zr 6.73 3.05 10.77", "Zr 6.93 7.83 10.72", "Zr 1.82 2.71 10.61", "O 0.01 1.85 10.50", "O 5.19 6.77 10.48", "O 10.23 6.95 10.41", "O 5.35 1.54 10.28", "O 8.36 9.19 9.88", "O 3.26 9.21 9.87", "O 3.26 3.95 9.65", "O 8.24 3.85 9.61", "O 8.02 1.22 9.49", "O 2.83 6.50 9.44", "O 2.88 1.28 9.41", "O 7.82 6.66 9.28", "O 5.95 8.85 9.09", "O 5.84 3.77 9.01", "O 0.86 3.65 8.97", "O 0.96 8.69 8.82", "Zr 9.44 2.47 8.54", "Zr 4.38 7.60 8.53", "Zr 9.49 7.59 8.47", "Zr 4.42 2.41 8.44", "Zr 7.25 10.21 8.21", "Zr 7.28 5.00 8.11", "Zr 2.09 10.21 8.10", "Zr 2.12 5.00 8.07"]}, "run_times": ["r²SCAN+rVV10 relaxation of the starting surface in our DFT code, with other functionals' single points, 2 runs (96 atoms): 742 to 1,550 s each on 16 vCPUs (Intel Xeon).", "r²SCAN+rVV10 relaxations of a gas in our DFT code, with other functionals' single points, 3 runs (2 to 5 atoms): 222 to 800 s each on 8 vCPUs (AMD EPYC, Intel Xeon).", "relaxations with the treatment undone, on the learned potential PET-MAD-S (1.6): 32 s on 16 vCPUs (AMD EPYC 9755).", "HSE06 single points in our DFT code, from r²SCAN+rVV10's states (96 atoms): 938 s on 32 vCPUs (Intel Xeon).", "basin hopping on the learned potentials PET-MAD-XS and PET-MAD-S (1.6), 4 runs (108 atoms): 2,133 to 2,645 s each on 16 vCPUs (AMD EPYC, Intel Xeon).", "random changes to structures, with no calculation, 2 runs: 6 to 7 s each on 4 vCPUs (AMD EPYC).", "relaxations with a learned potential, and not DFT, 5 runs (108 atoms): 2 to 15 s each on one shared H100.", "r²SCAN+rVV10 relaxations of a coverage's candidates in our DFT code, with other functionals' single points, 2 runs (108 atoms): 750 to 4,145 s each on 16 vCPUs (Intel Xeon, Intel Xeon 6975P-C).", "r²SCAN+rVV10 relaxations of the surfaces that products leave behind, in our DFT code, with other functionals' single points (105 atoms): 1,432 s on 16 vCPUs (Intel Xeon 6975P-C).", "HSE06 single points in our DFT code, from r²SCAN+rVV10's states (108 atoms): 99 s on one H100."]}